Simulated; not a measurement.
{"material": "amorphous Hf₅₀Mg₂₈Zr₂₂ oxide", "nominal_atomic_percent": {"Hf": 18.38, "Mg": 10.29, "O": 63.24, "Zr": 8.09}, "how_its_cells_were_made": "The learned potential PET-MAD-S 1.6 cooled 6 melts of about 99 atoms (starting temperature 4100 to 4500 K) at 94 to 270 K/ps, with its pressure corrected to DFT's, to 45% of their starting temperature, and then to 300 K in a few ps. VASP, in r²SCAN+rVV10 without spin, then relaxed each glass's atoms and volume at 0 K. Springs kept the hot anions from pairing. So fast a quench leaves more disorder than a real glass has, and the composition may really crystallise or unmix.", "cell": "Number 3 of 6. One cell's values scatter about the glass's.", "atoms_in_the_cell": {"Hf": 18, "Mg": 10, "O": 62, "Zr": 8}, "structure": {"method": "A learned potential's quench, last relaxed in r²SCAN+rVV10 by our DFT code.", "cubic_cell_side_angstrom": 10.596, "positions_angstrom": {"Hf": [[10.22, 1.83, 5.05], [1.52, 7.09, 2.83], [8.75, 8.71, 1.56], [1.14, 10.16, 7.63], [7.41, 3.2, 5.72], [10.01, 8.7, 4.84], [4.18, 5.92, 5.05], [6.85, 0.45, 0.0], [2.75, 2.28, 5.8], [1.67, 1.68, 0.74], [3.39, 0.03, 2.87], [8.2, 5.34, 10.45], [9.8, 1.54, 9.3], [1.92, 6.95, 7.16], [5.26, 5.47, 7.84], [4.01, 0.79, 8.95], [7.56, 10.34, 7.33], [5.36, 8.08, 2.25]], "Mg": [[7.19, 6.53, 4.3], [8.0, 6.82, 7.16], [10.26, 4.0, 1.7], [3.33, 6.07, 10.48], [9.12, 1.17, 1.97], [2.66, 3.79, 8.64], [9.35, 8.53, 9.12], [4.53, 8.94, 6.84], [0.52, 6.68, 10.09], [6.87, 3.03, 9.01]], "O": [[8.23, 9.34, 5.56], [7.77, 1.26, 8.83], [3.59, 2.34, 7.56], [5.34, 10.02, 3.15], [6.59, 4.05, 0.19], [3.85, 3.76, 4.85], [10.22, 5.04, 10.53], [0.35, 5.41, 2.91], [0.54, 8.6, 6.57], [7.65, 8.51, 8.14], [5.93, 10.24, 6.11], [9.36, 3.79, 6.15], [7.37, 7.8, 2.77], [8.0, 7.38, 0.11], [3.01, 2.34, 10.01], [6.39, 9.28, 0.76], [3.04, 4.54, 1.08], [3.42, 5.34, 6.94], [4.95, 7.12, 0.52], [1.67, 8.32, 8.81], [3.54, 1.81, 1.9], [3.38, 7.63, 5.87], [4.33, 4.64, 9.43], [3.19, 8.57, 2.6], [3.18, 10.22, 7.52], [0.92, 7.08, 4.77], [9.59, 6.57, 8.5], [8.37, 10.24, 2.92], [10.59, 10.58, 4.5], [1.94, 7.16, 0.78], [8.69, 3.68, 9.02], [5.1, 3.82, 2.43], [6.28, 3.69, 7.27], [4.68, 7.46, 8.33], [1.73, 5.63, 8.91], [10.17, 2.09, 0.57], [5.8, 10.09, 8.85], [3.51, 10.22, 10.53], [7.2, 1.72, 1.49], [2.88, 5.78, 3.52], [0.66, 2.89, 8.69], [6.89, 6.06, 8.86], [5.5, 1.86, 9.88], [8.77, 10.46, 0.22], [3.12, 0.77, 4.62], [10.39, 8.45, 0.16], [1.04, 0.36, 9.63], [9.26, 2.57, 3.4], [1.54, 10.54, 1.76], [1.25, 2.92, 2.2], [6.57, 2.04, 4.23], [6.08, 6.27, 6.11], [9.68, 10.34, 8.1], [8.94, 6.7, 5.31], [7.37, 4.56, 4.3], [1.19, 3.25, 4.81], [5.32, 6.71, 3.64], [1.03, 1.29, 6.57], [8.34, 1.32, 5.98], [0.74, 5.39, 6.61], [10.31, 8.22, 2.83], [8.41, 4.8, 1.79]], "Zr": [[10.36, 5.26, 4.86], [1.81, 9.14, 0.18], [6.13, 7.99, 9.64], [6.95, 0.06, 4.31], [10.36, 4.63, 8.28], [4.64, 3.39, 0.48], [7.07, 3.48, 2.54], [2.9, 3.8, 2.96]]}}, "density": {"method": "The volume that VASP's r²SCAN+rVV10 gave after the learned potential's quench.", "known_error": "It was 4% from the measured density (root mean square) in 45 oxide glasses and dense films.", "g_per_cm3": 7.23}, "thermal_conductivity": {"method": "Calculated by the harmonic theory of Allen and Feldman, in r²SCAN+rVV10 without spin, by our plane-wave PAW DFT code. That relaxed the cell's atoms again at its volume, to 0.003 eV/Å, and found its force constants by perturbation theory, at 500 eV and Γ. They were interpolated to 4×4×4 wavevectors, with the long-ranged forces of the Born charges. A mode's diffusivity sums its couplings to the others by the heat flux, and we gave that sum's delta function a Gaussian's standard deviation of 1.2 meV, which is four spacings of the lower half of the modes. The modes have Bose–Einstein statistics, and the structure is frozen at every temperature. Anharmonicity, the long free paths of sound waves, any electrons' heat and a film's interfaces are left out.", "known_error": "It usually reads low, and it failed its check on films. For about 55 bulk oxide glasses at room temperature, it gave a median 0.8 of the measured value, and 0.65 to 1.1 for eight in ten. About a quarter of those were measured as diffusivities, which we multiplied by our own heat capacities. For 19 oxide and nitride films the median was 0.8 too, but that range was 0.5 to 1.6, and it predicted the changes between one laboratory's films no better than assuming none. In–Zn and In–Ga–Zn oxides read 0.45 to 0.75, and no oxide of Hf or Zr could be checked. Other temperatures are nearly unchecked, and the cold values can be much lower still, as Si₃N₄'s was at 100 K.", "at_300_k_w_per_m_k": 0.895, "along_x_y_and_z_at_300_k_w_per_m_k": [0.846, 0.894, 0.946], "by_temperature_w_per_m_k": {"100 K": 0.42, "150 K": 0.599, "200 K": 0.733, "250 K": 0.828, "300 K": 0.895, "400 K": 0.978, "500 K": 1.02, "600 K": 1.05}}, "dielectric_response": {"method": "Perturbation theory in r²SCAN+rVV10 by our DFT code, on a shifted 2×2×2 mesh, with the ions' part from the harmonic modes at Γ. One soft mode can dominate that part in a cell.", "known_error": "These weren't themselves checked against measurements. In 356 oxide cells both constants were a median 2% above those of a method in VASP, whose static constant erred by about 25% against measured oxides. That one was 1.6 to 1.8 times too high for five of nine films with much La or Zr, and only 0.4 to 0.6 of the four highest measured constants, those of Nb₂O₅, SrTa₂O₆, LaLuO₃ and a bismuth borate.", "electronic_dielectric_constant": 4.13, "static_dielectric_constant": 20.1, "mean_born_charges_e": {"Hf": 4.85, "Mg": 2.18, "O": -2.4, "Zr": 4.93}}, "notes_on_the_results": {"remarks": ["1 of the 6 melts showed Bragg peaks at first, and ended amorphous only when cooled again, faster."]}, "run_times": ["r²SCAN+rVV10 relaxation, perturbation theory with a field and Allen–Feldman sums in our DFT code (98 atoms): 637 s on 16 vCPUs (AMD EPYC)."]}